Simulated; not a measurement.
{"film": "amorphous Al–Sn–Zn oxide (Al:Sn:Zn = 1:2:4)", "defect": "an oxygen vacancy", "series": "Oxygen vacancies in amorphous Al–Sn–Zn oxide (Al:Sn:Zn = 1:2:4), from site to site", "method": "Plane-wave PAW DFT in our DFT code, at the one k-point (¼, ¼, ¼) and at the film's own fixed lattice. r²SCAN found the structures, with the middle of a smooth cutoff at 330 eV in the searches and then at 540 eV. HSE06, DD-PBE0 and HISS are single points at those structures, at 510 eV. DD-PBE0 has 1/ε∞ = 0.287 of exact exchange, by the film's calculated ε∞, and HISS is a double range-separated hybrid. An even number of electrons was relaxed without spin, and then tested for a lower magnetic state in r²SCAN, but in the hybrids only at saddles with a narrow gap. \"HSE06, relaxed\" is no single point, but has each structure converged again in HSE06. At each charge DFT relaxed starting structures about the site, and for a full shell that stayed there a learned potential proposed more. The lowest form at the site was taken, which needn't be the lowest in the cell. Where hops were searched, it then settled, step by step, into any lower minimum that it reaches with its electrons kept, either over less than 0.2 eV or, if that minimum is no hop away, by a way no higher than its lowest hop. Values are for the settled form unless they say otherwise. A vacancy lies at that O site of the perfect film which is left over when all O are matched to those by the least movement, so it can move while trapped electrons stay on some of the same metals. An ionised one often settles at another site, and its main level then includes that move. Annealing, which wasn't done, would let an ionised one find lower sites and the glass close up further about it, and so raise its levels. Where no other start held two electrons, some moved metals or an O by 1 to 3 Å to make room for them, and how fast such a form arises is unknown. A formation energy has the Fermi level at the conduction edge, counts O from ½O₂ and H from ½H₂ at rest, and has Kumagai and Oba's correction for a charge's images. A level (q/q′) is the Fermi level at which those charges tie. Levels are counted from the same method's conduction edge in the perfect cell, with its atoms at rest, so a negative one is in the gap and a positive one in the band. That edge is at Γ, from a 2×2×2 mesh. Electrons that spread over more than a quarter of the atoms are the band's, and give no value. Atoms' shares and charges, lengths and harmonic wavenumbers are r²SCAN's. A free energy adds the ideal gas and three modes for each atom that comes or goes, and no other change in the film's vibrations or edges. To see whether the glass itself had relaxed, each full shell's form was undone, with any missing O put back in the best of up to 25 holes. A form one hop away wasn't, and may include such a gain. It's the end of one of the lowest few hops, and others may end lower. A metal counts as bonded to O and to H within 2.35 and 2.2 Å for Al, 2.6 and 2.35 Å for Sn and 2.5 and 2.25 Å for Zn. A bond to O is broken or made if it passes that by 0.15 Å on both sides. Coordinates are in Å from the O, the vacant site, the H or the middle of two H.", "film's_making": "The film is modelled by 6 cubic and periodic cells of 165 atoms, with no surface and no hydrogen of their own. They're fully oxidised (Al at +3, Sn at +4, Zn at +2), so no cation dopes them, and they have no carriers. A learned potential cooled each from a melt, at 30 K/ps from 1,900 to 700 K, at no pressure. Its cations began mixed at random, and cells so small can't show whether they would separate. r²SCAN relaxed the cells to zero pressure, though a cube keeps a shear stress, mostly of 1 to 2 GPa, and aged them: it put a vacancy (neutral, and +2) or a proton at each O, or a hydride beside each metal atom, relaxed, undid that and relaxed again, and kept forms that were over 0.04 eV lower with no O–O or metal–metal bond. A wider search can still find lower ones. A sputtered or ALD film isn't made so, and its structure may differ.", "known_errors": "A random sample of defects was repeated, across some tens of amorphous oxides of In or Sn with various other cations. At the same structures, 34 r²SCAN levels differed in VASP by 0.03 eV, and 70 formation energies by 0.05 (root mean squares; 2 and 4% of the gap). From each method's conduction edge, 136 levels lay on average 0.53 eV higher in r²SCAN than in the RPA with G₀W₀'s edge, and 0.38 higher in HSE06 (20 and 14% of G₀W₀'s gap). DD-PBE0's and HISS's differed from the RPA's by 2 and 4% of it (root mean squares), though their gaps are 19 and 23% wider. None of those was a one-electron level, or that of a hydroxyl's own search. The following tests are of the same methods in amorphous In–Ga–Zn oxides, and not in this film. At 34 sites r²SCAN's search was repeated with twice the effort and another seed. Of their 60 forms, 49 kept their energy within 0.05 eV. Seven came out lower, by up to 0.4 eV (about 30% of r²SCAN's gap), and four higher, by up to 0.75. Forms in five compositions were relaxed again in cells eight times as large, in r²SCAN at the lower cutoff and with no new search. Some bare vacancies then gave their electrons to the band, and fell by 0.4 to 1.5 eV (30% of r²SCAN's gap or more), so the small cell can hold forms that a film wouldn't. They were all three neutral ones whose filled level lay within 0.3 eV of the conduction edge, three of 13 from there to 0.7, and seven of nine at +1 within 0.6, but none of 13 deeper forms. With electrons kept at the defect, 39 levels moved by 0.05 eV (root mean square; 4% of that gap), and 81 formation energies by 0.06, but 20 others, in which more than five atoms move over 0.5 Å, by 0.18 (15%). Where the ionised vacancy barely stays at its site, how far it settles depends on the search. ", "lab_check": "Nothing that this method gives for defects in this film has been checked against measurements. Against six measured amorphous oxides with Sn or Mg, HSE06's gaps were on average 31% too narrow, and HISS's and DD-PBE0's 12 and 15% off (root mean squares). What follows is of the same method in oxides of In, Ga and Zn alone. We found no measured thermodynamic level or formation energy of this defect in an amorphous film, so those and their trends with composition are unchecked. In crystalline ZnO, each method makes the vacancy deep, with no stable +1 charge, as is observed. Its filled level's depth there was 32% (1.0 eV) less than its absorption peak's energy in HSE06, which misses our bar of 0.8 eV, and 9 to 11% less in DD-PBE0 and HISS. With no bar set, 53 neutral vacancies' filled levels in amorphous InGaZnO₄ were compared with the mean optical depths of states in two sorts of transistor, which were put down to vacancies only by comparison with DFT. On average HSE06's were 17 and 31% too shallow, DD-PBE0's 36 and 13% too deep, and HISS's within 15%. HSE06's gap of amorphous InGaZnO₄ is 21% under measured ones, and DD-PBE0's and HISS's are 8 to 9% over.", "cell": {"atoms": "Al10 Sn20 Zn40 O95", "side_Å": 12.73, "film's_density_g/cm³": 5.56}, "site": "cell 2, site 161 (SnZn2), an O that was chosen at random, apart from its cell's others", "that_O_in_the_perfect_film": {"its_metals_(and_how_many_O_each_has)": "Zn at 1.95 Å (4 O), Zn at 2.00 Å (5 O), Sn at 2.06 Å (6 O)", "Bader_charge_e": -1.3, "electron's_potential_energy_over_the_mean_at_O_eV": 0.55, "atoms_within_3.5_Å_xyz": "O 0.00 0.00 0.00; Zn 0.44 -1.67 0.90; Zn 0.19 -0.89 -1.78; Sn -1.13 1.60 0.66; O 1.12 2.34 0.78; O -1.89 -0.11 -1.96; Zn 1.71 1.83 -1.35; O -0.52 1.21 2.59; O 1.79 0.18 -2.28; O 1.36 -0.89 2.43; Sn 1.52 1.09 2.27; O -2.91 0.45 0.59; O 0.71 -2.83 -0.81; O -1.21 2.68 -1.04; O -0.88 -3.02 1.30"}, "cell's_gap_eV": {"r²SCAN": 1.48, "HSE06": 2.63, "DD-PBE0": 3.69, "HISS": 3.54, "HSE06, relaxed": 2.71}, "calculated_static_permittivity_in_the_correction": 12.4, "charges": [{"charge": "+2", "starting_structures": "25", "film's_change": {"furthest_move": "O by 1.01 Å", "move_over_0.5_Å": "1 O and 2 Zn", "bonds_broken": "2 Zn–O", "bonds_made": "3 Zn–O"}, "atoms_within_3.5_Å_xyz": "O 0.77 1.46 0.45; Zn 0.26 -1.14 -1.89; Sn -1.28 1.76 0.80; O -1.61 -0.23 -1.76; Zn 1.21 -2.27 0.97; Zn 1.65 1.78 -1.34; O 1.77 0.07 -2.18; Sn 1.45 1.00 2.28; O 1.27 -0.97 2.43; O -2.82 0.40 0.69; O -0.56 1.29 2.67; O 0.80 -2.82 -0.90; O -1.33 2.70 -0.97; O -0.62 -2.99 1.28", "formation_energy_eV": {"r²SCAN": 2.92, "HSE06": 3.16, "DD-PBE0": 4.09, "HISS": 4.12, "HSE06, relaxed": 3.26}, "of_which_the_images'_correction_in_r²SCAN_eV": 0.42}, {"charge": "+1", "starting_structures": "7, of which 6 gave electrons to the conduction band", "trapped_electrons": {"of_the_highest_filled_level": "Sn with 4 O has 25% (and gains 0.43 e)"}, "film's_change": {"furthest_move": "Sn by 1.35 Å", "move_over_0.5_Å": "1 Sn, 3 Zn and 3 O", "bonds_broken": "2 Sn–O and 4 Zn–O", "bonds_made": "1 Sn–O and 4 Zn–O"}, "trapped_electrons'_Kohn–Sham_level_eV": {"r²SCAN": -0.46, "HSE06": -0.96, "DD-PBE0": -1.85, "HISS": -1.37, "HSE06, relaxed": -1.18}, "formation_energy_eV": {"r²SCAN": 3.55, "HSE06": 3.62, "DD-PBE0": 4.16, "HISS": 4.41, "HSE06, relaxed": 3.67}, "of_which_the_images'_correction_in_r²SCAN_eV": 0.13}, {"charge": "0", "starting_structures": "40, of which 14 gave electrons to the conduction band", "trapped_electrons": {"of_the_highest_filled_level": "Sn with 3 O has 29% (and gains 0.93 e)"}, "film's_change": {"furthest_move": "Sn by 1.27 Å", "move_over_0.5_Å": "1 Sn, 2 Zn and 2 O", "bonds_broken": "2 Sn–O and 2 Zn–O", "bonds_made": "3 Zn–O"}, "atoms_within_3.5_Å_xyz": "O 0.82 1.55 0.50; Zn 0.19 -1.11 -1.90; Sn -1.21 1.85 0.89; O -1.73 -0.24 -1.86; Zn 1.65 1.78 -1.34; Zn 1.26 -2.28 0.95; O 1.74 0.06 -2.16; Sn -2.41 -1.44 -0.14; O -2.63 0.42 0.92; O 1.31 -0.94 2.39; Sn 1.52 1.03 2.29; O 0.83 -2.88 -0.89; O -1.30 2.70 -0.92; O -0.45 1.41 2.76; O -0.53 -3.07 1.34; Zn -1.82 1.69 -2.42", "trapped_electrons'_Kohn–Sham_level_eV": {"r²SCAN": -0.56, "HSE06": -1.12, "DD-PBE0": -2.04, "HISS": -1.56, "HSE06, relaxed": -1.29}, "formation_energy_eV": {"r²SCAN": 3.22, "HSE06": 2.97, "DD-PBE0": 3.04, "HISS": 3.36, "HSE06, relaxed": 2.97}}], "level_(+2/0)_from_the_conduction_edge_eV": {"r²SCAN": 0.15, "HSE06": -0.09, "DD-PBE0": -0.52, "HISS": -0.38, "HSE06, relaxed": -0.15}, "stable_charge_at_the_conduction_edge,_before_any_hop": {"r²SCAN": "+2", "HSE06": "0", "DD-PBE0": "0", "HISS": "0", "HSE06, relaxed": "0"}, "those_methods_agree_on_it": false, "levels_with_every_charge_at_the_chosen_site_eV": {"(+2/+1)": {"r²SCAN": 0.63, "HSE06": 0.46, "DD-PBE0": 0.06, "HISS": 0.28, "HSE06, relaxed": 0.41}, "(+1/0)": {"r²SCAN": -0.33, "HSE06": -0.64, "DD-PBE0": -1.11, "HISS": -1.04, "HSE06, relaxed": -0.7}}, "correlation_energy_U_there,_the_second_electron's_level_less_the_first's_eV": {"r²SCAN": -0.96, "HSE06": -1.11, "DD-PBE0": -1.18, "HISS": -1.33, "HSE06, relaxed": -1.11}, "notes": ["At charge +1, in r²SCAN, the highest filled level lies over the conduction edge or within 0.6 eV of it, so in a larger cell the band may take its electrons."], "note_on_the_runs": "A run of rough relaxations has up to four, with the time of all and the steps of the longest.", "run_times": ["rough r²SCAN relaxations of a search, in our DFT code, 33 runs (164 to 165 atoms): 51 to 3,286 s each on 4 vCPUs (AMD EPYC, AMD EPYC 9755, Intel Xeon).", "relaxations with a learned potential, and not DFT, 2 runs (164 atoms): 6 to 10 s each on one shared H100.", "r²SCAN relaxation and single point, in our DFT code, 4 runs (164 to 165 atoms): 189 to 1,141 s each on 8 vCPUs (AMD EPYC, AMD EPYC 9755, Intel Xeon).", "single points in HSE06, DD-PBE0, HISS, with the search for lower states, in our DFT code, 4 runs (164 to 165 atoms): 37 to 147 s each on one H100.", "HSE06 relaxation and single point, in our DFT code, 4 runs (164 to 165 atoms): 21 to 57 s each on one H100.", "the molecule O₂ in each method, in our DFT code (2 atoms): 88 s on one H200.", "r²SCAN force constants by finite differences, in our DFT code (165 atoms): 211 s on 8 vCPUs (AMD EPYC 9755).", "single points in r²SCAN, HSE06, DD-PBE0, HISS, with the search for lower states, in our DFT code (165 atoms): 121 s on one H100.", "single points in HSE06, with the search for lower states, in our DFT code (165 atoms): 36 s on one H100."]}